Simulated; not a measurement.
{"formula": "Na2MnV2S6", "space_group": "C2/m", "property": "relaxed structure and formation energy", "method": {"name": "r²SCAN", "program": "dft", "known_error": "On magnetic metals in our tests, it missed measured formation enthalpies by 0.08 eV per atom and volumes by 2% on average. Its competing phases and elements may have used any of our builds. Put on one zero, their energies agreed within 0.13 meV per atom in nine of ten, but about one magnetic run in fifty ended in another state."}, "notes": ["A learned potential took the relaxation's first steps, and DFT finished it. No distortion of lower symmetry was looked for, except any that an order of spins or orbitals brings, so the crystal may be unstable against one.", "The hull is built from a list of measured and predicted phases of these elements, in the same method. Most of those were relaxed by a learned potential and then loosely by DFT, which in a few left the potential's cell as it was.", "In our tests the cohesive energies of 22 transition metals missed by 0.4 eV per atom on average, and a compound carries its elements' errors in proportion.", "A label such as S1 counts that element's sites, in the structure's order.", "Our list of phases has no other structure of this formula, so none was compared.", "Without a U, r²SCAN can turn an insulating sulfide or selenide with moments into a metal, as r²SCAN did GaV₄S₈ in our tests, though most such metals had no gap in HSE06 either.", "r²SCAN can give a metal moments that are too large, or that the real one lacks, and can choose the wrong order."], "caution": "Some of these results are doubtful; see the notes after them.", "structure": {"cell": {"a": 6.141, "b": 10.371, "c": 6.902, "beta": 105.92}, "sites": [["Na", "4g", 0, 0.1754, 0], ["Mn", "2c", 0, 0, 0.5], ["V", "4h", 0, 0.3468, 0.5], ["S", "4i", 0.2649, 0, 0.2909], ["S", "8j", 0.2208, 0.166, 0.6943]], "relaxed_in": "r²SCAN", "before_relaxation": {"source": "a calculated one from the Alexandria database", "space_group": "C2/m", "cell": {"a": 5.754, "b": 10.104, "c": 7.167, "beta": 103.86}, "sites": [["Na", "4g", 0, 0.1754, 0], ["Mn", "2c", 0, 0, 0.5], ["V", "4h", 0, 0.3609, 0.5], ["S", "4i", 0.2574, 0, 0.2823], ["S", "8j", 0.2174, 0.1689, 0.6886]]}}, "values": {"formation_energy_eV_per_atom": -1.194, "energy_above_hull_meV_per_atom": 4, "cohesive_energy_eV_per_atom": 4.14, "band_gap_eV": 0.0, "states_at_fermi_level_per_eV_per_atom": 0.23, "unenhanced_sommerfeld_coefficient_mJ_per_K2_per_mol_of_atoms": 0.55, "density_g_per_cm3": 3.1, "volume_Å3_per_atom": 19.21, "magnetic_order": "ferromagnetic", "kind_of_order_is_decided_in_this_method": false, "net_moment_μB_per_formula_unit": 7.0, "dimensions_of_bonding": 3, "is_polar": false, "nearest_neighbours_Å": {"V–S": 2.36, "Mn–S": 2.37, "Na–S": 2.81}, "neighbours": {"Na": "6 S (2 at 2.81, 2 at 2.85 and 2 at 2.86 Å) [NaS₆ octahedron, angles 75 to 109°]", "Mn": "6 S (4 at 2.37 and 2 at 2.45 Å) [MnS₆ octahedron, angles 87 to 93°]", "V": "6 S (2 at 2.36, 2 at 2.45 and 2 at 2.48 Å) and 1 V at 3.18 Å [VS₆ octahedron, angles 82 to 96°]", "S1": "2 V at 2.36 Å, 1 Mn at 2.45 Å and 2 Na at 2.86 Å", "S2": "1 Mn at 2.37 Å, 2 V at 2.45 and 2.48 Å and 2 Na at 2.81 and 2.85 Å"}, "shortest_distances_of_other_pairs_Å": {"Na–Na": 3.44, "Mn–V": 3.46, "Na–V": 3.88, "Na–Mn": 3.9}, "lowest_mixture_of_other_formulas": [{"formula": "NaV2S4", "space_group": "C2/m", "share_of_atoms": 0.636, "formation_energy_eV_per_atom": -1.227, "structure_is_from": "Alexandria"}, {"formula": "NaMnS2", "space_group": "Pmn2_1", "share_of_atoms": 0.364, "formation_energy_eV_per_atom": -1.146, "structure_is_by_analogy": true}], "energy_above_that_mixture_meV_per_atom": 4}, "notes_on_the_results": {"notes": ["The states at the Fermi level are averaged over about 0.1 eV. Its bands overlap so little that this average may be what gives it most of them, so they and the Sommerfeld coefficient are only rough.", "Through its 6 S, Na shares edges with 3 Na, 2 Mn and 4 V, and corners with 2 Mn and 4 V. Through its 6 S, Mn shares edges with 4 Na and 6 V, and corners with 4 Na. Through its 6 S, V shares edges with 4 Na, 3 Mn and 3 V, and corners with 4 Na.", "The formation energy is relative to bcc Na, antiferromagnetic δ-Mn (lower in r²SCAN than its usual form), bcc V and orthorhombic S₈.", "The magnetic order is undecided, since the lowest states are too close to rank with confidence.", "It has no gap, as the valence and conduction bands overlap, by at least 0.07 eV."]}, "run_times": {"relaxation_and_ground_state": ["The learned potential PET-OMat, first guess at the structure, which DFT may not use (11 atoms): 7 s on 4 vCPUs (Intel Xeon).", "r²SCAN single point (11 atoms, 48 k-points, spin-polarised): 17 s on 4 vCPUs (Intel Xeon).", "r²SCAN single point, 22 runs (spin-polarised): from 6 s (11 atoms, 180 k-points, light settings) to 2.1 min (22 atoms, 256 k-points) on 16 vCPUs, summing to 10 min.", "r²SCAN relaxation, 5 runs (spin-polarised): from 29 s (11 atoms, 180 k-points, 7 steps) to 3.1 min (44 atoms, 48 k-points, 10 steps) on 16 vCPUs, summing to 6.7 min.", "r²SCAN single point with band energies, 4 runs (11 atoms, 8×8×8 k-mesh, spin-polarised): from 25 s (bands at 30 k-points) to 44 s (bands at 336 k-points) on 16 vCPUs (Intel Xeon), summing to 2.1 min.", "Together these used 5.1 vCPU-hours."]}}